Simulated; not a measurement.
{"formula": "SrYAgS3", "space_group": "Pnma", "property": "point defect", "of": {"defect": "S vacancy", "site": ["S", "4c", 0.1162, 0.25, 0.8743]}, "method": {"name": "r²SCAN supercell at one k-point, searched from several starting structures in PBEsol, corrected for its size, and set against HSE06's band edges", "program": "VASP 6.6.1, with our DFT code for the band edges and the permittivity, and pydefect 0.10.1 for the correction", "known_error": "Seven anion vacancies' levels were 0.6 eV from measured ones on average; formation energies were 0.5 eV off for Schottky and Frenkel pairs, nearly all in halides, and a like calculation of neutral oxygen vacancies was 0.8 eV off."}, "notes": ["The remaining notes are on the crystal's structure and ground state.", "r²SCAN puts Cu's and Ag's filled d levels too high, so such a compound's gap is typically 0.6 to 1.1 eV too narrow, and can close."], "caution": "Some of these results are doubtful; see the notes after them.", "structure": {"cell": {"a": 13.391, "b": 4.031, "c": 10.454}, "sites": [["Ag", "4c", 0.0021, 0.25, 0.092], ["Sr", "4c", 0.2684, 0.25, 0.5406], ["Y", "4c", 0.4843, 0.25, 0.8312], ["S", "4c", 0.1162, 0.25, 0.8743], ["S", "4c", 0.1434, 0.25, 0.2517], ["S", "4c", 0.3967, 0.25, 0.0663]], "relaxed_in": "r²SCAN", "starting_structure": "a calculated one from the Open Quantum Materials Database"}, "values": {"host_band_gap_eV": 2.38, "stable_charges": [2, 0], "further_charges_may_be_stable": true, "transition_levels": [{"charges": "+2/0", "above_valence_band_eV": 0.66, "below_conduction_band_eV": 1.72}], "formation_energy_with_fermi_level_at_valence_band_top_eV": {"+2": 0.58, "+1": 1.29, "0": 1.91}, "formation_energy_with_fermi_level_in_mid_gap_eV": 1.91, "growth_for_these_energies": {"favours_the_defect": "most", "chemical_potentials_from_elements_at_0_K_eV": {"S": -0.4}, "in_equilibrium_with": ["the phases into which the crystal would decompose, in its place", "elemental Ag", "solid SrS from the Materials Project", "solid SrY₂S₄ from the Materials Project", "solid Sr₂YAg₅S₆ (structure by analogy)"]}, "opposite_growth": {"chemical_potentials_from_elements_at_0_K_eV": {"S": -0.03}, "in_equilibrium_with": ["the phases into which the crystal would decompose, in its place", "solid SrS from the Materials Project", "solid SrY₂S₄ from the Materials Project", "solid Sr₂YAg₅S₆ (structure by analogy)", "solid AgS₂ (structure by analogy)"], "adds_to_formation_energy_eV": 0.37}, "capture_of_a_carrier": {"charge_before": 2, "captures": "electron", "zero_phonon_line_eV": 1.67, "relaxation_energy_eV": 0.64, "mean_phonon_energy_meV": 19, "huang_rhys_factor": null, "classical_barrier_to_nonradiative_capture_eV": 0.42, "emission_peak_if_radiative_eV": 1.03, "emission_width_at_300_K_eV": 0.44}}, "ground_state": {"method": "r²SCAN", "program": "our DFT code", "energy_above_hull_meV_per_atom": 25, "magnetic_order": "none"}, "notes_on_the_results": {"notes": ["Charges from +2 to 0 were calculated, in a supercell of 72 atoms whose images lie 10.5 Å apart. There, at one mean-value k-point, away from Γ, VASP relaxed eight defect structures with PBEsol, and then, with r²SCAN, the best at each charge that the defect held. A relaxation stops, often at its first step in the second functional, once it is predicted to gain under 4 meV more in the first or 8 meV in the second, and that gain is counted. One that runs out of steps may have up to 50 meV left. The size correction (after Kumagai and Oba) uses a static permittivity taken as 12.6 to 18.6 by axis. In our DFT code's perturbation theory with r²SCAN a polar vibration is too near zero in frequency to fix the permittivity, and that vibration is taken as real and very soft. Of three sites it is on the one that is lowest at a charge of +2, by 0.47 and 0.73 eV in PBEsol. Its other charges were started only there, and on another site its levels may differ.", "Aligned by the mean electrostatic potential, HSE06's valence-band top lies 0.43 eV below r²SCAN's, and its conduction-band bottom 0.13 eV above r²SCAN's, whose gap is 1.82 eV with the supercell's settings. Unless it is said below, a deep level stays put while those edges move, so its depth changes by that edge's shift.", "The level (+2/0) takes more than one electron at once, but there the charge +1 lies 0.05 eV higher, so near that a negative U isn't shown.", "At a charge of +2, its 3 nearest Ag (at first 2.59 to 2.74 Å away) move about 0.2 Å outwards, its nearest Y (at first 2.78 Å away) moves about 0.25 Å outwards, and its 2 nearest Sr (at first 3.08 Å away) move about 0.3 Å outwards. At a charge of 0, its 3 nearest Ag (at first 2.59 to 2.74 Å away) move by up to 0.3 Å outwards and 0.7 Å inwards, its nearest Y (at first 2.78 Å away) moves by under 0.05 Å on average, and its 2 nearest Sr (at first 3.08 Å away) move about 0.4 Å outwards.", "These energies put the crystal 25 meV per atom above its competing phases of other formulas, which is within the functional's error, so it is taken as level with them, which narrows the chemical potentials' range or fixes them.", "At a charge of +2 the defect can capture an electron from the conduction-band bottom, which frees 1.67 eV. The atoms then move, by 15.9 amu^½ Å in mass-weighted distance, and give 0.64 eV to phonons, so the emission peaks at 1.03 eV. Of that relaxation, 0.21 eV is the correction for the cell's size, mostly for the ions' polarisation beyond it. The motion and its forces are only those within the cell. By the forces that set off that motion, the phonons' mean energy is 19 meV, and so the Huang–Rhys factor is 33. That makes the band 0.26 eV wide at half its height in the cold, and 0.44 eV at 300 K. The two states' parabolas cross 0.42 eV up, which is the classical barrier to capture without light. Any error in HSE06's gap passes into these energies. This capture is at the level (+2/+1), 0.71 eV above the valence-band top and 1.67 eV below the conduction-band bottom. That isn't among the levels above, since the state at a charge of +1 misses being stable by 0.05 eV where it comes nearest. In that state, with one unpaired electron and 64% of the atoms' spin on three Ag, two S and one Y, its 3 nearest Ag (at first 2.59 to 2.74 Å away) move by up to 0.3 Å outwards and 0.1 Å inwards, its nearest Y (at first 2.78 Å away) moves about 0.05 Å inwards, and its 2 nearest Sr (at first 3.08 Å away) move about 0.45 Å outwards. Stiff modes rule the phonons' mean energy, and far softer ones the atoms' motion, so that Huang–Rhys factor can't be trusted. In our tests in GaN, this method's emission peaks were 0.15 to 0.9 eV too low.", "No run was made at a negative charge, since the search stops where PBEsol shows no level of the defect's own for more electrons, so such a state isn't ruled out.", "The remaining notes are on the crystal's structure and ground state.", "Another structure of this formula, one from OQMD in space group C2/m, lies 21 meV per atom below the crystal."]}, "run_times": {"this_property": ["Our DFT code, r²SCAN single point (24 atoms, 20 k-points): 25 s on 4 vCPUs (Intel Xeon).", "Our DFT code, HSE06 single point (24 atoms, 24 k-points): 2.7 min on 32 vCPUs (Intel Xeon).", "Our DFT code, r²SCAN single point with band energies (24 atoms, 63 k-points, bands at 4 k-points): 19 s on 16 vCPUs (Intel Xeon).", "Our DFT code, r²SCAN DFPT Γ-point phonons, permittivity and Born charges with their ground state (24 atoms, 32 k-points, further k-points of its own for the field's response): 3.9 min on 16 vCPUs (Intel Xeon).", "Our DFT code, r²SCAN DFPT Γ-point phonons with their ground state (24 atoms, 108 k-points): 1.7 min on 16 vCPUs (AMD EPYC).", "pydefect, finite-size charge corrections, 10 runs: 2 s each on 4 vCPUs, summing to 20 s.", "Its runs, timed or not, include those on the perfect crystal, and any on an element, but not those behind its hull of competing phases."]}}